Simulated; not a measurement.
{"material": "amorphous SiO₂/largely crystalline HfO₂ with an oxide layer of 75% Al and 25% Nb", "family": "dipole layers between amorphous silica and largely crystalline hafnia", "design": {"dopant": "Nb", "codopant": "Al", "share": 75}, "added_cations_1e14_per_cm2": {"Al": 5.44, "Nb": 1.81}, "method": "Learned potentials made this structure. NEP89 quenched the two films, and PET-MAD relaxed them, and then, with every mass set to 25 u, melted the middle of the stack at 5000 K, held it at 3200 K for 4.5 ps, cooled it to 1400 K in 9 ps and then to 100 K, and relaxed it. r²SCAN at 500 eV (PAW, Γ point, dipole correction) then relaxed it for up to 12 steps, towards 0.12 eV/Å. Atoms tagged 0 stayed where the potentials put them, and those tagged 2 moved as one body. The undoped stacks' and crystalline oxides' values were calculated beforehand in the DFT code, with the same PAW files. A threshold shift is the vacuum step of a blank, which is the same stack with a layer of HfO₂, less this stack's.", "check_against_measurements": "This method missed its check: for six elements, differences between mean shifts were 0.32 V off, where 0.25 was allowed and predicting no change gives 0.44. That supports a large change's direction, and not its size. The other quantities are unchecked. Measured with Al alone, in other stacks: +40 mV for each 10¹⁴/cm² (Suarez-Segovia et al., IEEE Electron Device Letters), and +0.12 V for 0.56 nm of its oxide (Zheng et al., IEEE Transactions on Electron Devices, 2022). No measured shift was compared for Nb.", "limits": "There is no silicon channel, gate metal or fixed charge, and the layer was put at the interface by hand. The potentials have no explicit long-range electrostatics. PET-MAD's energies favour large dipoles more than r²SCAN's do, so it probably exaggerates differences between layers. The slab's free faces can set its gap. The melt's height is fixed by an assumed volume for each oxide, which the added thickness mostly repeats.", "note": "This is one small glass. Its step scatters from glass to glass by 0.6 to 1.2 V, depending on the layer, so only the mean of many is a prediction. A state's shares are as the DFT code divides it among the atoms, and another division would give other shares.", "zero_of_the_shifts": "The blank only adds HfO₂ to HfO₂, which should shift nothing, yet its vacuum step lies 0.26 ± 0.05 V from that of the stack with no layer, for an unknown cause. So the zero of these shifts is unsure by about that much, and those from the blank were mostly more negative than the measured ones.", "threshold_shift_of_all_cells_V": {"mean": 0.291, "standard_error": 0.074, "cells": 128, "mean_from_the_stack_with_no_layer": 0.556}, "r2SCAN": {"vacuum_step_hafnia_less_silica_eV": -2.702, "slab_gap_eV": 3.245, "highest_filled_state_shares": {"Si": 0.01, "O": 0.95, "Hf": 0.01, "Al": 0.03, "Nb": 0.0}, "lowest_empty_state_shares": {"Si": 0.0, "O": 0.34, "Hf": 0.04, "Al": 0.02, "Nb": 0.61}, "threshold_shift_V": 1.74, "largest_force_left_eV_per_angstrom": 0.11, "dopants": {"Al": {"effective_coordination_number": 4.05, "oxygen_bond_angstrom": 1.79, "share_of_its_oxygens_on_Si": 0.37, "share_of_its_oxygens_on_Hf": 0.42}, "Nb": {"effective_coordination_number": 4.04, "oxygen_bond_angstrom": 1.887, "share_of_its_oxygens_on_Si": 0.0, "share_of_its_oxygens_on_Hf": 0.62}}, "Si_O_Si_bridges": 44, "oxygens_on_one_Si": 8, "O_O_bonds": 0}, "structure_from_the_learned_potentials": {"cell_angstrom": [10.5, 10.5, 29.0], "elements": "Si O Si O O Si Si O Si O O O O Si O Si O O O O Si O Si O O Si Si Si O O O O Si O O Si O O O Si O O O Si O Si O O O O O O O Si Si O O O O O O O Si Si Si O Si O O Si O O Hf Hf Hf Hf Hf O O O Hf Hf O Hf Hf O O O O O O Hf O O O O O O Hf Hf O Hf O O O O O O Hf O O O Hf O Hf O Hf Hf O O O O O Hf O Hf O O O O O Hf Hf O Hf Hf O O O O O O O O O Al Al O O O Al O O Al O O O Nb Al Al O O O Nb O O", "tags": "1111001010010000000001011110000101010010101000101011001100011111111100112221222221112211211212121111121211121212221211212212121212211221211121221111111111111111111111", "positions_angstrom": [[7.09, 4.788, 9.161], [1.974, 1.459, 11.775], [0.865, 0.248, 12.113], [0.13, 9.797, 15.69], [0.617, 8.298, 5.846], [5.634, 7.336, 8.526], [5.52, 4.131, 11.643], [6.863, 6.361, 8.976], [9.198, 9.528, 16.209], [8.092, 10.269, 7.922], [0.619, 5.64, 5.981], [5.091, 8.056, 9.861], [3.835, 1.949, 5.355], [0.667, 4.243, 6.811], [4.625, 6.351, 7.7], [8.202, 0.136, 6.327], [4.425, 3.103, 7.597], [7.179, 9.641, 5.516], [0.771, 4.534, 8.41], [8.822, 2.155, 8.556], [4.677, 1.736, 8.435], [5.847, 4.158, 10.018], [8.435, 2.931, 7.189], [2.609, 8.699, 9.436], [6.944, 4.727, 12.274], [2.981, 6.024, 11.602], [3.072, 1.065, 10.645], [1.352, 7.004, 6.442], [7.817, 1.752, 6.204], [5.42, 7.312, 5.354], [9.778, 3.491, 6.489], [0.671, 9.76, 10.804], [3.579, 0.453, 5.998], [8.295, 2.653, 11.577], [2.006, 3.444, 6.379], [3.769, 8.653, 10.569], [9.753, 10.49, 5.847], [1.272, 7.04, 8.075], [9.76, 6.938, 13.273], [5.799, 8.831, 5.92], [3.894, 10.194, 11.108], [2.869, 7.014, 5.893], [1.498, 10.108, 13.42], [7.788, 0.97, 8.97], [6.238, 1.427, 8.759], [0.658, 9.84, 6.343], [8.423, 4.704, 10.064], [2.009, 0.063, 5.789], [0.143, 6.369, 10.528], [0.725, 9.852, 7.952], [8.03, 0.393, 10.467], [4.797, 8.166, 15.829], [3.978, 0.544, 7.576], [3.627, 3.347, 6.201], [0.072, 6.041, 12.192], [2.112, 0.779, 9.372], [5.976, 8.555, 7.513], [4.214, 4.76, 5.602], [7.401, 4.099, 7.712], [1.662, 5.819, 12.548], [8.686, 7.98, 16.086], [4.093, 2.059, 9.923], [8.365, 4.237, 11.611], [1.136, 5.911, 9.282], [8.391, 1.11, 11.875], [4.268, 5.122, 11.998], [1.446, 9.826, 9.365], [9.744, 4.635, 12.321], [4.566, 9.791, 5.437], [4.319, 6.324, 6.097], [9.851, 0.749, 12.428], [2.562, 5.685, 10.05], [6.942, 4.402, 22.114], [9.53, 2.649, 23.213], [4.279, 9.651, 23.205], [2.689, 4.703, 18.058], [9.532, 9.649, 23.21], [8.383, 0.902, 23.638], [5.533, 6.15, 21.63], [2.811, 6.151, 21.825], [1.696, 4.402, 22.117], [5.289, 6.201, 19.543], [4.142, 4.482, 19.626], [10.356, 2.364, 19.583], [9.529, 6.148, 23.212], [5.573, 4.405, 23.589], [9.421, 7.96, 19.719], [1.483, 4.444, 19.751], [0.323, 7.904, 23.579], [4.143, 7.97, 19.872], [6.591, 1.006, 19.715], [1.696, 7.902, 22.109], [1.393, 9.625, 18.123], [8.381, 4.402, 23.641], [3.892, 9.58, 17.876], [0.322, 4.397, 23.587], [8.983, 6.113, 18.159], [7.964, 0.057, 15.757], [2.619, 7.989, 18.474], [2.631, 0.834, 18.14], [4.073, 0.956, 19.63], [6.945, 7.897, 22.11], [3.88, 6.403, 17.946], [2.808, 2.654, 21.829], [6.366, 3.021, 17.796], [1.439, 0.91, 19.977], [6.495, 6.312, 17.757], [0.284, 2.644, 21.631], [5.168, 2.733, 19.514], [8.063, 6.148, 21.819], [6.711, 7.786, 19.959], [5.53, 2.66, 21.629], [6.946, 0.902, 22.111], [2.808, 9.653, 21.817], [10.48, 9.7, 19.576], [5.572, 0.903, 23.578], [7.294, 0.884, 17.725], [5.239, 9.697, 19.504], [8.382, 7.895, 23.638], [9.329, 0.775, 19.97], [8.058, 2.654, 21.824], [3.132, 7.906, 23.636], [8.895, 2.327, 17.896], [4.279, 2.653, 23.215], [1.404, 7.896, 20.06], [1.693, 0.902, 22.111], [0.939, 2.079, 17.842], [3.132, 0.9, 23.636], [1.364, 6.399, 18.011], [0.281, 9.653, 21.625], [5.573, 7.902, 23.582], [7.988, 7.876, 18.307], [8.063, 4.293, 18.129], [3.132, 4.405, 23.646], [4.281, 6.152, 23.215], [0.032, 6.092, 19.506], [5.532, 9.648, 21.622], [6.594, 9.434, 18.034], [1.484, 4.225, 16.463], [6.691, 4.476, 19.894], [0.288, 6.147, 21.632], [5.776, 2.743, 14.933], [0.322, 0.897, 23.585], [8.055, 9.649, 21.829], [5.217, 2.659, 12.219], [4.492, 10.074, 16.006], [7.013, 10.064, 14.246], [3.388, 7.604, 11.738], [9.446, 4.212, 19.611], [5.436, 0.94, 16.892], [1.338, 0.305, 14.983], [0.458, 1.907, 15.01], [4.607, 4.745, 16.208], [5.081, 2.887, 16.464], [7.603, 8.633, 13.645], [9.073, 9.757, 17.86], [7.259, 0.87, 13.05], [5.486, 6.416, 16.061], [5.687, 1.727, 13.595], [8.379, 7.292, 14.337], [6.94, 6.289, 14.977], [2.825, 0.39, 15.987], [5.313, 0.06, 14.417], [0.059, 3.078, 16.348], [3.689, 2.759, 17.754], [9.063, 4.198, 16.275]]}, "structure_after_r2SCAN": {"cell_angstrom": [10.5, 10.5, 29.0], "elements": "Si O Si O O Si Si O Si O O O O Si O Si O O O O Si O Si O O Si Si Si O O O O Si O O Si O O O Si O O O Si O Si O O O O O O O Si Si O O O O O O O Si Si Si O Si O O Si O O Hf Hf Hf Hf Hf O O O Hf Hf O Hf Hf O O O O O O Hf O O O O O O Hf Hf O Hf O O O O O O Hf O O O Hf O Hf O Hf Hf O O O O O Hf O Hf O O O O O Hf Hf O Hf Hf O O O O O O O O O Al Al O O O Al O O Al O O O Nb Al Al O O O Nb O O", "tags": "1111001010010000000001011110000101010010101000101011001100011111111100112221222221112211211212121111121211121212221211212212121212211221211121221111111111111111111111", "positions_angstrom": [[7.134, 4.798, 9.15], [2.019, 1.446, 11.769], [0.981, 0.18, 12.092], [0.546, 9.692, 15.626], [0.617, 8.298, 5.846], [5.634, 7.336, 8.526], [5.616, 4.072, 11.617], [6.863, 6.361, 8.976], [9.596, 9.459, 16.1], [8.092, 10.269, 7.922], [0.619, 5.64, 5.981], [5.13, 8.049, 9.875], [3.835, 1.949, 5.355], [0.667, 4.243, 6.811], [4.625, 6.351, 7.7], [8.202, 0.136, 6.327], [4.425, 3.103, 7.597], [7.179, 9.641, 5.516], [0.771, 4.534, 8.41], [8.822, 2.155, 8.556], [4.677, 1.736, 8.435], [5.933, 4.101, 10.004], [8.435, 2.931, 7.189], [2.664, 8.695, 9.386], [7.042, 4.647, 12.256], [3.073, 5.961, 11.532], [3.098, 1.051, 10.627], [1.352, 7.004, 6.442], [7.817, 1.752, 6.204], [5.42, 7.312, 5.354], [9.778, 3.491, 6.489], [0.737, 9.709, 10.787], [3.579, 0.453, 5.998], [8.49, 2.63, 11.501], [2.006, 3.444, 6.379], [3.792, 8.634, 10.55], [9.753, 10.49, 5.847], [1.272, 7.04, 8.075], [10.009, 6.924, 13.259], [5.799, 8.831, 5.92], [3.908, 10.174, 11.092], [2.869, 7.014, 5.893], [1.72, 9.99, 13.319], [7.788, 0.97, 8.97], [6.238, 1.427, 8.759], [0.658, 9.84, 6.343], [8.484, 4.735, 10.038], [2.009, 0.063, 5.789], [0.249, 6.357, 10.527], [0.725, 9.852, 7.952], [8.11, 0.369, 10.442], [5.199, 8.078, 15.788], [3.978, 0.544, 7.576], [3.627, 3.347, 6.201], [0.218, 5.986, 12.156], [2.124, 0.773, 9.367], [5.976, 8.555, 7.513], [4.214, 4.76, 5.602], [7.401, 4.099, 7.712], [1.79, 5.678, 12.502], [9.042, 7.923, 16.004], [4.108, 2.062, 9.929], [8.466, 4.216, 11.563], [1.195, 5.894, 9.253], [8.565, 1.091, 11.81], [4.37, 5.078, 11.938], [1.486, 9.807, 9.336], [9.823, 4.631, 12.298], [4.566, 9.791, 5.437], [4.319, 6.324, 6.097], [9.975, 0.672, 12.447], [2.641, 5.648, 9.985], [7.489, 4.328, 21.99], [10.077, 2.575, 23.089], [4.826, 9.578, 23.082], [3.225, 4.64, 17.877], [10.079, 9.575, 23.086], [8.93, 0.829, 23.514], [6.08, 6.076, 21.506], [3.358, 6.077, 21.701], [2.243, 4.328, 21.993], [5.799, 6.132, 19.439], [4.662, 4.417, 19.475], [10.86, 2.293, 19.469], [10.076, 6.074, 23.088], [6.12, 4.331, 23.465], [9.931, 7.88, 19.587], [2.001, 4.36, 19.623], [0.87, 7.83, 23.455], [4.645, 7.902, 19.771], [7.098, 0.936, 19.607], [2.243, 7.829, 21.985], [1.868, 9.539, 18.029], [8.928, 4.328, 23.517], [4.366, 9.528, 17.787], [0.869, 4.324, 23.463], [9.485, 6.037, 18.04], [8.374, -0.004, 15.642], [3.116, 7.924, 18.368], [3.104, 0.768, 18.059], [4.57, 0.878, 19.56], [7.492, 7.823, 21.987], [4.399, 6.379, 17.831], [3.356, 2.58, 21.705], [6.837, 2.945, 17.688], [1.957, 0.85, 19.863], [6.973, 6.222, 17.657], [0.831, 2.57, 21.507], [5.664, 2.649, 19.418], [8.61, 6.074, 21.695], [7.23, 7.698, 19.853], [6.077, 2.586, 21.506], [7.493, 0.828, 21.987], [3.356, 9.579, 21.694], [10.962, 9.619, 19.461], [6.119, 0.83, 23.454], [7.752, 0.818, 17.605], [5.727, 9.638, 19.402], [8.93, 7.821, 23.514], [9.845, 0.706, 19.885], [8.605, 2.58, 21.7], [3.679, 7.832, 23.512], [9.37, 2.248, 17.783], [4.826, 2.58, 23.091], [1.915, 7.804, 19.947], [2.24, 0.828, 21.987], [1.393, 1.96, 17.717], [3.679, 0.826, 23.513], [1.884, 6.322, 17.883], [0.828, 9.579, 21.501], [6.12, 7.828, 23.458], [8.475, 7.792, 18.194], [8.556, 4.224, 18.0], [3.679, 4.331, 23.522], [4.828, 6.079, 23.091], [0.555, 5.998, 19.371], [6.079, 9.574, 21.498], [7.064, 9.359, 17.936], [1.952, 4.104, 16.374], [7.211, 4.401, 19.791], [0.835, 6.073, 21.508], [6.125, 2.685, 14.847], [0.87, 0.823, 23.461], [8.602, 9.575, 21.705], [5.319, 2.602, 12.211], [4.887, 9.985, 15.952], [7.321, 10.032, 14.17], [3.404, 7.556, 11.696], [9.961, 4.136, 19.467], [5.869, 0.86, 16.821], [1.742, 0.189, 14.886], [0.898, 1.799, 14.896], [4.939, 4.622, 16.238], [5.511, 2.783, 16.404], [7.806, 8.548, 13.628], [9.518, 9.702, 17.752], [7.463, 0.844, 12.992], [5.828, 6.323, 16.034], [5.922, 1.668, 13.527], [8.637, 7.233, 14.291], [7.272, 6.173, 14.948], [3.223, 0.284, 15.896], [5.616, -0.002, 14.371], [0.515, 2.969, 16.236], [4.138, 2.641, 17.69], [9.537, 4.115, 16.161]]}, "run_times": ["melt and quench of 2 cells with the learned potential PET-MAD, 64 runs (166 atoms): 2,433 to 7,485 s each on 4 vCPUs (AMD EPYC, Intel Xeon).", "r²SCAN relaxation, 128 runs (166 atoms): 93 to 1,123 s each on 16 vCPUs (AMD EPYC, Intel Xeon).", "HSE06 single point, 4 runs (166 atoms): 483 to 681 s each on 16 vCPUs (AMD EPYC)."]}